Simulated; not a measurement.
{"step": "CH* → C* + H*", "face": "PtSi(011)", "about": "Part of a network of reactions for the thermal atomic layer deposition of PtSi on itself. The slab was cut from the crystal at rev-vdW-DF2's lattice (a = 5.657, b = 3.626, c = 5.967 Å), and is 8.2 Å thick, with its lowest 50% of atoms held and Si outermost. In rev-vdW-DF2 it had the lowest surface energy of 37 endings of 9 low-index faces that aren't polar, each in its smallest cell, at chemical potentials midway between those of the film's equilibria with its two neighbouring solids. In rev-vdW-DF2's tests of this slab with Cl, CO and an adatom, a finer k-mesh than the energies' moved an energy of adsorption by up to 0.02 eV (1.4%), and more held layers by 0.11 eV (9.7%), where the percentages are of those energies' mean size.", "method": "Plane-wave PAW DFT in our DFT code. rev-vdW-DF2 made the structures and vibrations, from starts that learned potentials proposed, and r²SCAN+rVV10, optB88-vdW and RPBE are single points on those structures. optB88-vdW is close kin to rev-vdW-DF2, so their agreement shows little, and RPBE has no dispersion, so it binds large fragments too weakly. A star marks what is adsorbed. Each fragment is alone in its cell on a clean face, where a film that grows is crowded and rough. Energies are electronic, with no zero-point energy unless they say so. The slab is Pt48Si48, with its lowest 48 atoms held, in a cell of 1.58 nm² by 22.5 Å, with a dipole correction. Its k-mesh is 2×2 shifted for structures and 2×2 shifted for energies, which are extrapolated from a Gaussian smearing of 0.2 eV. Each energy had a search for lower electronic states. rev-vdW-DF2's also tested for a magnet, and the other methods have spin only where it found one. Wavenumbers are with the slab held still, so by the reduced mass the stretch of a bond to one of its atoms is too low, by up to about half where that atom is much the lighter. Reactants and products are each at their lowest found, and apart, from runs that aren't among those timed here. Atoms count as bonded within 1.22 times the sum of their covalent radii plus 0.1 Å, and hollows of different stacking aren't told apart.", "search": "The learned potential PET-MAD began 18 scans and 40 guesses with the bonds half made, and refined the lowest, which it also tried at 24 other places. Another learned potential climbed from 32 copies of the lowest tops. DFT tried 3 of the lowest paths, and a lower one may exist. Moves between sites and conformers are taken to be faster than the step. One calculator jumped between all these structures, which is the likely cause of any warning on its trajectory's energy.", "known_errors": ["Against 15 barriers of small molecules on Ru, Rh, Ir and NiAl, derived from measurements (three are those of functionals that match molecular beams, one of them RPBE), the mean absolute error was 0.41 eV (46% of the mean size) in rev-vdW-DF2, 0.50 (55%) in r²SCAN+rVV10, 0.35 (39%) in optB88-vdW and 0.16 (18%) in RPBE. On average rev-vdW-DF2 put the 7 from the gas 0.56 eV (77%) too low, the 5 splittings on the surface 0.29 eV (31%) too low and the 3 recombinations 0.28 eV (22%) too high. In rev-vdW-DF2, 29 differences between them of over 0.2 eV (0.87 on average) were 58% off, and 86% had the right sign. So rev-vdW-DF2 missed our pass mark (0.2 eV and 25%, with differences under 50% off and 85% right in sign). RPBE met it. Trends between faces are barely tested. No measured case had a halogen, a precursor or a large ligand, or was on Mo or a silicide.", "A random 162 steps were searched again on PET-MAD alone, about three times as hard and from another seed. In rev-vdW-DF2 its top was over 0.1 eV lower (about 14% of a typical barrier) in 24, and that much higher in 11. Only 10 of the lower ones were converged saddles that lead to the products, and those were at most 0.5 eV lower.", "As a test of the program alone, VASP made r²SCAN+rVV10 single points on the same structures for 1099 steps of smaller fragments without spin. Its barriers differed from our DFT code's by a mean 0.004 eV (0.6% of their mean size), and by at most 0.03."], "outcome": "The top is a saddle that was converged on DFT's forces, with a negative curvature along its mode. DFT relaxations from its two sides gave the structures before and after it. Those could stop at 0.05 eV/Å, so either may be a shelf and no true minimum.", "top_above_the_reactants_eV": {"rev-vdW-DF2": 2.09, "r²SCAN+rVV10": 2.27, "optB88-vdW": 2.11, "RPBE": 2.21, "range": "0.18 eV, 8% of their mean size (0.18 eV without RPBE)"}, "reaction_energy_eV": {"rev-vdW-DF2": 0.71, "r²SCAN+rVV10": 0.61, "optB88-vdW": 0.77, "RPBE": 0.64, "range": "0.16 eV, 23% of their mean size (0.16 eV without RPBE)", "signs": "agree"}, "rates": {"about": "By transition-state theory, at kT/h over the highest in free energy of the top and the two sides, with no tunnelling, diffusion or count of equivalent paths. Where two fragments meet, a constant is per site, and is to be multiplied by both coverages. The adsorbate's atoms vibrate harmonically on a rigid slab, with imaginary modes and those under 50 cm⁻¹ raised to that, which understates the entropy of what is loosely bound.", "°C": [200, 300, 400], "forward": {"rev-vdW-DF2_zero_point_change_to_the_top_eV": -0.16, "rev-vdW-DF2_prefactor_over_the_top_at_300_°C_per_s": "9.5e+12", "log10_rate_constant_per_s": {"rev-vdW-DF2": [-7.6, -4.0, -1.4], "r²SCAN+rVV10": [-9.5, -5.5, -2.7], "optB88-vdW": [-7.8, -4.1, -1.5], "RPBE": [-8.9, -5.0, -2.3], "range": [1.9, 1.5, 1.3], "range_without_RPBE": [1.9, 1.5, 1.3]}}, "backward": {"rev-vdW-DF2_zero_point_change_to_the_top_eV": -0.07, "rev-vdW-DF2_prefactor_over_the_top_at_300_°C_per_s": "6.2e+12", "log10_rate_constant_per_s": {"rev-vdW-DF2": [-1.3, 1.2, 3.0], "r²SCAN+rVV10": [-4.1, -1.1, 1.0], "optB88-vdW": [-0.8, 1.6, 3.3], "RPBE": [-3.2, -0.4, 1.6], "range": [3.3, 2.7, 2.3], "range_without_RPBE": [3.3, 2.7, 2.3]}}}, "in_rev-vdW-DF2": {"apart": {"CH*": "C to 1 Pt and 2 Si", "C*": "C to 2 Pt and 2 Si", "H*": "H to 1 Si"}, "along_the_path": {"before": {"eV_against_the_top_on_the_structures_mesh": -2.07, "parting_C1–H2_Å": 1.1, "bonded": "C to 1 Pt and 2 Si"}, "top": {"eV_against_the_top_on_the_structures_mesh": 0.0, "parting_C1–H2_Å": 1.95, "bonded": "C to 1 Pt and 2 Si; H to 1 Pt"}, "after": {"eV_against_the_top_on_the_structures_mesh": -0.56, "parting_C1–H2_Å": 3.57, "bonded": "C to 2 Pt and 2 Si; H to 1 Pt"}}, "at_the_top": {"bonds_to_the_slab_Å": {"C1–Si(s)": [1.82, 1.85], "C1–Pt(s)": [2.25], "H2–Pt(s)": [1.71]}, "bader_charge_e": -1.59, "bader_charges_e": {"C1": -1.57, "H2": -0.02}, "work_function_eV": {"clean": 5.07, "with_it": 5.05}, "d_band_centre_of_the_bonded_atoms_when_clean_eV": -3.4, "largest_move_of_a_slab_atom_Å": 0.96, "wavenumbers_cm-1": "529i 362 510 614 750 1287", "structure_Å": "C1 0.00 0.00 0.65; H2 1.56 -1.16 0.52; Pt(s) 0.49 0.31 -1.53; Si(s) 0.09 1.84 0.47; Si(s) -1.43 -0.87 -0.08; Pt(s) 2.60 -1.64 -0.74"}}, "notes_on_the_results": {"doubts": ["CH* moves an atom of the slab by 0.8 Å, so it doesn't simply lie on the face as that was cut.", "The top moves an atom of the slab by 0.96 Å, so it doesn't simply lie on the face as that was cut."]}, "run_times": ["a search for a fragment's poses with the learned potential PET-MAD (98 atoms): 132 s on 16 vCPUs (AMD EPYC).", "a search for a step's saddles with the learned potential PET-MAD (98 atoms): 511 s on 16 vCPUs (Intel Xeon).", "rev-vdW-DF2 search for a saddle and its ends in our DFT code, with the learned potential PET-MAD choosing the steps (98 atoms): 1,000 s on 16 vCPUs (AMD EPYC).", "rev-vdW-DF2 relaxation of a slab in our DFT code (96 atoms): 43 s on 16 vCPUs (AMD EPYC).", "rev-vdW-DF2 single point on a slab in our DFT code, with a search for lower electronic states, 3 runs (96 to 98 atoms): 43 to 395 s each on 16 vCPUs (AMD EPYC).", "r²SCAN+rVV10 single point on a slab in our DFT code, with a search for lower electronic states, 2 runs (96 to 98 atoms): 152 to 204 s each on 16 vCPUs (AMD EPYC).", "optB88-vdW single point on a slab in our DFT code, with a search for lower electronic states, 2 runs (96 to 98 atoms): 39 to 54 s each on 16 vCPUs (AMD EPYC).", "RPBE single point on a slab in our DFT code, with a search for lower electronic states, 2 runs (96 to 98 atoms): 26 to 36 s each on 16 vCPUs (AMD EPYC).", "searches for saddles and their ends with a learned potential, and not DFT (98 atoms): 6 s on one shared H100.", "rev-vdW-DF2 force constants of an adsorbate by finite differences in our DFT code (98 atoms): 318 s on 16 vCPUs (Intel Xeon)."]}